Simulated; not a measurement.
{"formula": "CaCuP", "space_group": "P6_3/mmc", "property": "point defect", "of": {"defect": "Ca on Cu's site"}, "method": {"name": "r²SCAN supercell at one k-point, searched from several starting structures in PBEsol, corrected for its size, and set against HSE06's band edges", "program": "VASP 6.6.1, with our DFT code for the band edges and the permittivity, and pydefect 0.10.1 for the correction", "known_error": "This sort of defect wasn't checked systematically, but donors' levels deeper than 0.1 eV were 0.4 eV from measured ones on average, and anion vacancies' 0.6 eV; formation energies were 0.5 eV off for Schottky and Frenkel pairs, nearly all in halides, and a like calculation of neutral oxygen vacancies was 0.8 eV off; those tests had no host whose gap r²SCAN closes."}, "notes": ["Charges from +1 to −1 were calculated, in a supercell of 48 atoms whose images lie 10.5 Å apart. There, at one mean-value k-point, away from Γ, VASP relaxed eight defect structures with PBEsol, and then, with r²SCAN, the best at each charge that the defect held. A relaxation stops, often at its first step in the second functional, once it is predicted to gain under 4 meV more in the first or 8 meV in the second, and that gain is counted. One that runs out of steps may have up to 50 meV left. The size correction (after Kumagai and Oba) uses a static permittivity of 16.1 to 19.3 by axis, from our DFT code's perturbation theory with r²SCAN. That functional gives this crystal next to no gap, so the permittivity is a rough one, from a coarse k-mesh that avoids the points of high symmetry, and with the response to a field in HSE06."], "caution": "Some of these results are doubtful; see the notes after them.", "values": {"host_band_gap_eV": 0.41, "stable_charges": [1, 0], "transition_levels": [{"charges": "+1/0", "above_valence_band_eV": 0.38, "below_conduction_band_eV": 0.03, "kind": "shallow donor"}], "formation_energy_with_fermi_level_at_valence_band_top_eV": {"+1": 2.35, "0": 2.73}, "formation_energy_with_fermi_level_in_mid_gap_eV": 2.56, "growth_for_these_energies": {"favours_the_defect": "most", "chemical_potentials_from_elements_at_0_K_eV": {"Ca": -0.69, "Cu": 0.0}, "in_equilibrium_with": ["solid CaCu₅ from the Materials Project", "solid Ca₃P₂ from OQMD"]}, "opposite_growth": {"chemical_potentials_from_elements_at_0_K_eV": {"Ca": -2.62, "Cu": -0.12}, "in_equilibrium_with": ["solid CaCu₄P₂ from the Materials Project", "solid Ca₂Cu₃P₄ from OQMD"], "adds_to_formation_energy_eV": 1.82}}, "structure": {"cell": {"a": 4.01, "c": 7.895}, "sites": [["Ca", "2a", 0, 0, 0], ["Cu", "2c", "1/3", "2/3", 0.25], ["P", "2d", "1/3", "2/3", 0.75]], "relaxed_in": "r²SCAN", "starting_structure": "a calculated one from the Materials Project"}, "ground_state": {"method": "r²SCAN", "program": "our DFT code", "energy_above_hull_meV_per_atom": 0, "magnetic_order": "none"}, "notes_on_the_results": {"notes": ["Aligned by the mean electrostatic potential, HSE06's valence-band top lies 0.32 eV below r²SCAN's, and its conduction-band bottom 0.12 eV above r²SCAN's, whose bands overlap by 0.03 eV with the supercell's settings. Since its bands meet or nearly do, r²SCAN's edges needn't be the same states as HSE06's, so whatever rests on them is rough. Unless it is said below, a deep level stays put while those edges move, so its depth changes by that edge's shift.", "The level (+1/0) is shallow: no deeper state of its electron was found by a search that began in PBEsol, and a hydrogen-like model with a calculated band mass of 0.75 free-electron masses binds it by roughly 0.035 eV.", "At a charge of +1, it has 4 P at 2.62 to 2.90 Å and 3 Ca at 2.96 Å, where Cu had 3 P at 2.32 Å and 3 Ca at 3.04 Å, and lies 0.8 Å off the site.", "At a charge of −1 the extra electrons spread widely from each of the search's usual starting structures that settled in PBEsol, whose conduction band lies too low. So four distorted starting structures were relaxed again at a k-point where that band lies 0.12 eV higher. None gave a settled structure with those electrons localised in the gap. A DX centre isn't ruled out.", "With so narrow a gap in r²SCAN the bands are far from parabolic, so the band mass is rough, and so is a shallow level's depth. Only the nearest neighbours are listed, so longer bonds may be left out.", "The remaining notes are on the crystal's structure and ground state.", "The ground state's bands, in r²SCAN, touch or overlap only slightly, and that functional can close a real gap."]}, "run_times": {"this_property": ["Our DFT code, r²SCAN single point (6 atoms, 108 k-points): 5 s on 4 vCPUs (AMD EPYC).", "Our DFT code, HSE06 single point with band energies (6 atoms, 196 k-points, bands at 2 k-points): 32 s on 16 vCPUs (AMD EPYC).", "Our DFT code, r²SCAN single point with band energies (6 atoms, 196 k-points, bands at 4 k-points): 7 s on 4 vCPUs (AMD EPYC).", "Our DFT code, r²SCAN DFPT permittivity and Born charges with their ground state (6 atoms, 108 k-points): 2.4 min on 4 vCPUs (AMD EPYC).", "Our DFT code, HSE06 DFPT permittivity and Born charges with their ground state (6 atoms, 108 k-points): 12 min on 16 vCPUs (AMD EPYC).", "Our DFT code, r²SCAN DFPT Γ-point phonons with their ground state (6 atoms, 108 k-points): 7.9 min on 4 vCPUs (AMD EPYC).", "pydefect, finite-size charge corrections, 7 runs: 2 to 3 s each on 4 vCPUs (AMD EPYC), summing to 17 s.", "Its runs, timed or not, include those on the perfect crystal, and any on an element, but not those behind its hull of competing phases."]}}